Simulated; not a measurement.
{"property": "segregation of a dopant, solute or vacancy to a planar fault", "host": "Ag", "host_structure": "fcc", "fault": "coherent twin boundary on (1 1 1)", "guest": "Nb on a site of Ag", "series": ["Guests on sites of Ag at the coherent twin boundary on (1 1 1) in fcc Ag"], "definition": "A segregation energy is that of the cell with the guest at a site, less that with it at the reference, 7.1 Å from the fault's middle. A negative one means that the fault binds the guest.", "method": "r²SCAN, with plane waves and PAW, in a fixed periodic cell of 168 sites, in which the faults lie 17 Å apart and the guest 10.1 Å from its images. The learned potential PET-MAD, which knows no charge, relaxed 12 starts, with the guest or its neighbours pushed off each site. r²SCAN relaxed every atom, from each ideal site, keeping each start's symmetry. The plane waves faded out smoothly about a cutoff of 420 eV, with Gaussian smearing of 0.2 eV, and energies are taken to zero width. It was relaxed on 4×4×1 k-points, and its energy is on 6×6×2. The DFT code's search for lower electronic states ran on each final structure, on the coarser mesh, and included magnetic ones. PBEsol and RPBE repeated the main sites as single points on r²SCAN's structures, at 330 and 330 eV. The structures were scaled by 0.988 for PBEsol and 1.026 for RPBE, which brings the pure host to that functional's own volume. There is no spin–orbit coupling, and no vibration or temperature. Neighbours are listed out to 3.54 Å, or to 1.22 times the nearest one's distance if that is more.", "known_errors": "No segregation energy has been checked directly. The changes that they imply in an intrinsic fault's energy missed their check against four measured alloys of Cu and Ag, with 5 to 10% of solute: all fell, as measured, but the median error was 75% (8 mJ/m²), and the three of Cu fell too far. Wider or longer cells, or denser k-meshes, moved the energies of ten substitutional solutes in nonmagnetic elemental metals by 0.005 eV (5%) on average, and at most by 0.02. Larger cells weren't tried in compounds. A search with three times the starts and no symmetry changed one of 13 cases drawn at random, none of them an interstitial, by over 0.01 eV. That was Ni in TiN, by 0.06, which can leave its site in several directions. A metal's expansion is an estimate, corrected by the finer mesh's stress and a guessed stiffness, and can differ by 0.05 Å from its relaxed structure's.", "doubts": ["Some of these results are doubtful; see the notes after them."], "segregation_energy_on_the_site_nearest_the_fault's_middle_eV": {"r2SCAN": 0.041, "PBEsol": 0.075, "RPBE": 0.036}, "agreement": "The methods agree on the sign. They span 0.039, or 77% of their mean size.", "lowest_site_near_the_fault": {"height_ang": -2.37, "segregation_energy_eV": {"r2SCAN": 0.01, "PBEsol": 0.015, "RPBE": 0.008}}, "sites": [{"height_ang": 0.0, "segregation_energy_eV": {"r2SCAN": 0.041, "PBEsol": 0.075, "RPBE": 0.036}, "r2SCAN": {"without_the_guest": {"stacking": "hexagonal", "neighbours_ang": "12 Ag at 2.905", "bader_charge_e": 0.0}, "neighbours_ang": "6 Ag at 2.909, 6 Ag at 2.918", "move_off_the_site_ang": 0.0, "bader_charge_e": 1.07, "moment_muB": 1.59, "segregation_on_the_coarser_mesh_eV": 0.026}}, {"height_ang": -2.37, "segregation_energy_eV": {"r2SCAN": 0.01, "PBEsol": 0.015, "RPBE": 0.008}, "r2SCAN": {"without_the_guest": {"stacking": "cubic", "neighbours_ang": "12 Ag at 2.904", "bader_charge_e": 0.0}, "neighbours_ang": "9 Ag at 2.908, 3 Ag at 2.913", "move_off_the_site_ang": 0.0, "bader_charge_e": 1.08, "moment_muB": 1.46, "segregation_on_the_coarser_mesh_eV": 0.009}}, {"height_ang": -4.75, "segregation_energy_eV": {"r2SCAN": 0.002}, "r2SCAN": {"without_the_guest": {"stacking": "cubic", "neighbours_ang": "12 Ag at 2.903", "bader_charge_e": 0.0}, "neighbours_ang": "12 Ag at 2.909", "move_off_the_site_ang": 0.0, "bader_charge_e": 1.08, "moment_muB": 1.46, "segregation_on_the_coarser_mesh_eV": 0.004}}, {"height_ang": -7.12, "role": "the reference", "stands_at_eV": 0.0, "r2SCAN": {"without_the_guest": {"stacking": "cubic", "neighbours_ang": "12 Ag at 2.903", "bader_charge_e": 0.0}, "neighbours_ang": "12 Ag at 2.909", "move_off_the_site_ang": 0.0, "bader_charge_e": 1.08, "moment_muB": 1.45}}], "change_in_the_fault's_energy_for_each_percent_of_those_sites_mJ_per_m2": {"about": "It's an estimate for dilute guests spread at random, with no segregation. One part sums the energies on the 3 atomic planes of Ag nearest the fault, and is uncertain by about 0.3, from the reference alone. The other is from the clean fault's energies in the DFT code under biaxial strains of ±2%, as each per cent changes the lattice by +0.033%, taken as alike along all axes.", "r2SCAN": 1.4, "its_parts": {"from_the_sites": 1.3, "from_the_lattice": 0.0}}, "relaxation_volume_at_the_reference_from_the_cell's_pressure_r2SCAN_ang3": 1.7, "clean_fault_r2SCAN": {"energy_mJ_per_m2": 9.2, "expansion_along_the_normal_ang": 0.01, "volume_for_each_site_ang3": 17.31}, "perfect_crystal_r2SCAN": {"space_group": "Fm-3m (225)", "unstrained_cell_to_which_the_indices_refer": {"a_ang": 4.105, "b_ang": 4.105, "c_ang": 4.105, "alpha": 90.0, "beta": 90.0, "gamma": 90.0}, "bulk_modulus_at_fixed_shape_and_sites_GPa": 103}, "structures_r2SCAN": {"about": "The atoms are those nearest the guest, in Å from it, with z along the fault's normal.", "cell_ang": [[8.708, -5.028, 0.0], [0.0, 10.055, 0.0], [0.0, 0.0, 33.204]], "at_a_height_of_0.0_ang": ["Nb 0.000 0.000 0.000", "Ag 1.464 2.514 0.000", "Ag 2.909 0.011 0.000", "Ag -1.445 -2.524 0.000", "Ag 1.445 -2.524 0.000", "Ag -2.909 0.011 0.000", "Ag -1.464 2.514 0.000", "Ag 1.455 0.840 -2.386", "Ag 1.455 0.840 2.386", "Ag 0.000 -1.680 -2.386", "Ag 0.000 -1.680 2.386", "Ag -1.455 0.840 -2.386", "Ag -1.455 0.840 2.386", "Ag -2.894 -1.671 -2.370", "Ag -2.894 -1.671 2.370", "Ag 2.894 -1.671 -2.370", "Ag 2.894 -1.671 2.370", "Ag 0.000 3.342 -2.370", "Ag 0.000 3.342 2.370", "Ag -4.343 -2.507 0.000", "Ag 0.000 5.015 0.000", "Ag 4.343 -2.507 0.000", "Ag 1.449 -4.199 -2.378", "Ag 1.449 -4.199 2.378", "Ag -2.912 3.354 -2.378", "Ag -2.912 3.354 2.378", "Ag -1.452 -0.838 -4.754", "Ag -1.452 -0.838 4.754", "Ag 1.452 -0.838 -4.754", "Ag 1.452 -0.838 4.754"], "at_the_reference": ["Nb 0.000 0.000 0.000", "Ag 1.454 2.518 0.000", "Ag 2.907 0.000 0.000", "Ag -1.454 -2.518 0.000", "Ag 1.454 -2.518 0.000", "Ag -2.907 0.000 0.000", "Ag -1.454 2.518 0.000", "Ag 1.455 0.840 -2.376", "Ag -1.455 -0.840 2.376", "Ag 1.455 -0.840 2.376", "Ag 0.000 -1.680 -2.376", "Ag 0.000 1.680 2.376", "Ag -1.455 0.840 -2.376", "Ag 2.900 1.674 2.370", "Ag -2.900 -1.674 -2.370", "Ag 0.000 -3.348 2.370", "Ag 2.900 -1.674 -2.370", "Ag -2.900 1.674 2.370", "Ag 0.000 3.348 -2.370", "Ag -4.354 -2.514 0.000", "Ag 0.000 5.028 0.000", "Ag 4.354 -2.514 0.000", "Ag 1.452 0.838 4.745", "Ag 0.000 -1.676 4.745", "Ag -1.452 0.838 4.745", "Ag -1.452 -0.838 -4.745", "Ag 1.452 -0.838 -4.745", "Ag 0.000 1.676 -4.745", "Ag 2.909 -3.354 2.373", "Ag 1.451 -4.196 -2.373"]}, "notes_on_the_results": {"doubts": ["In PBEsol the largest moments at the main sites are 0, 0 and 0 μB, unlike r²SCAN's, so its energies are of another magnetic state."]}, "run_times": ["r²SCAN relaxation of the perfect crystal, in the DFT code (1 atoms): 11 s on 8 vCPUs (AMD EPYC).", "r²SCAN relaxation of a fault, with single points of it and of the perfect crystal, in the DFT code (14 atoms): 282 s on 16 vCPUs (AMD EPYC).", "a search of a guest's sites and forms on the learned potential PET-MAD (168 atoms): 67 s on 16 vCPUs (Intel Xeon).", "r²SCAN runs of the wide cell without a guest, in the DFT code, 2 runs (168 atoms): 106 to 309 s each on 16 vCPUs (AMD EPYC, AMD EPYC 9755).", "r²SCAN relaxation and single point of a guest at one site, in the DFT code, 4 runs (168 atoms): 4,881 to 10,593 s each on 16 vCPUs (AMD EPYC 9755, Intel Xeon, Intel Xeon 6975P-C).", "PBEsol search for the perfect crystal's volume, in the DFT code (1 atoms): 5 s on 8 vCPUs (AMD EPYC).", "PBEsol single points on r²SCAN's structures, in the DFT code, 2 runs (168 atoms): 28 to 30 s each on one H100.", "PBEsol single points on r²SCAN's structures, in the DFT code (168 atoms): 855 s on 16 vCPUs (AMD EPYC 9755).", "RPBE search for the perfect crystal's volume, in the DFT code (1 atoms): 6 s on 8 vCPUs (AMD EPYC).", "RPBE single points on r²SCAN's structures, in the DFT code, 3 runs (168 atoms): 899 to 1,218 s each on 16 vCPUs (AMD EPYC 9755, Intel Xeon 6975P-C)."]}